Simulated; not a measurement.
{"formula": "Fr5Ce2F12", "space_group": "C2/m", "property": "magnetic ordering temperature, exchange couplings and magnons", "method": {"name": "r²SCAN linear response, with a classical Monte Carlo", "program": "The DFT code and UppASD 6.0.2", "known_error": "Our tests had too few crystals with such spins to give its error, but a weak ferromagnet's temperature can be over ten times too high."}, "notes": ["These values belong to the calculated collinear order, which may well not be the real one, and another order would have others.", "The spins are turned slightly, with all the electrons free to relax, and the energy is mapped on E = −Σ J e·e over pairs of unit vectors, so a positive J favours parallel spins.", "The response is on a k-mesh of 224 points, with 202 empty bands and a smearing of 0.1 eV.", "The response leaves out the U with which the crystal was relaxed.", "The Curie–Weiss temperature is much rougher than an ordering temperature, and can have the wrong sign where couplings compete.", "The remaining notes are on the crystal's structure and ground state.", "Nearly all the compounds of Fr from which the hull is built are copies of like elements' compounds, so a missing competing phase is likelier than usual.", "r²SCAN+U can choose the wrong magnetic order, or give one to a crystal that really has none."], "caution": "Some of these results are doubtful; see the notes after them.", "values": {"curie_temperature_K": null}, "structure": {"cell": {"a": 14.48, "b": 8.242, "c": 7.651, "beta": 107.27}, "sites": [["Fr", "2a", 0, 0, 0], ["Fr", "4i", 0.2446, 0, 0.4409], ["Fr", "4i", 0.3339, 0, 0.9655], ["Ce", "4h", 0, 0.2503, 0.5], ["F", "4i", 0.0394, 0, 0.3816], ["F", "4i", 0.4309, 0, 0.3584], ["F", "8j", 0.0874, 0.2974, 0.2991], ["F", "8j", 0.1436, 0.1995, 0.7178]], "relaxed_in": "r²SCAN+U (U = 1 eV on Ce)", "starting_structure": "a guess, made by putting other elements into another crystal's structure, with its cell estimated from like compounds, by learned potentials and a fit to DFT's volumes"}, "ground_state": {"method": "r²SCAN+U", "program": "dft", "energy_above_hull_meV_per_atom": 5, "magnetic_order": "ferromagnetic", "kind_of_order_is_decided_in_this_method": false}, "notes_on_the_results": {"notes": ["Because of the f moments of Ce, none of the figures below is given as a value.", "An oxide or a halide without a gap is often a false metal, whose couplings can be far from the real crystal's.", "In this calculation it is a metal. Its spins are Ce 0.50 μB, with what they induce around them. Spin–orbit coupling is left out, and the functional describes the f moments of Ce badly, so what follows may be far from the truth.", "The chief couplings in meV, each with the first atom's number of such neighbours: Ce–Ce +1.42 (1 at 4.12 Å), +0.98 (1 at 4.12 Å).", "All of one atom's couplings add up to: Ce +2.39 meV. The model fades them out between 7 and 14 Å, and each sum is of the faded ones, though the chief couplings are given whole.", "In the model this order is stable against every small turn, so no spiral, canting or other order lies lower.", "In a classical Monte Carlo (UppASD) it orders at 0.35 K, against 9.3 K in mean field. Its couplings of over a twentieth of the strongest join the spins only into chains. The Monte Carlo's figure then rests on what little holds the order together, and on the shape of the sample that was simulated, so it isn't given as a value. Whether and where the real crystal orders would also depend on quantum fluctuations and on the anisotropy, which is left out. The Curie–Weiss temperature is +9.3 K.", "Magnons, by UppASD's linear spin-wave theory without anisotropy: their band is 19 meV wide, and some spins twist almost freely, at least in one direction, so no stiffness is given for the long waves. The higher magnons would be broadened by the electrons' spin flips. The model holds these small moments at a fixed size, so its magnons may be far off.", "The remaining notes are on the crystal's structure and ground state.", "The crystal's relaxation moved far from the starting structure.", "The magnetic order is undecided, since the lowest states are too close to rank with confidence.", "The crystal comes out as a metal with its U, which suits insulators: a U favours moments, and an order of charges or orbitals that would open a gap can be missed."]}, "run_times": {"this_property": ["r²SCAN single point (19 atoms, 48 k-points, spin-polarised, light settings): 45 s on 16 vCPUs (Intel Xeon).", "r²SCAN single point with exchange couplings (19 atoms, 224 k-points, spin-polarised): 29 min on 32 vCPUs (Intel Xeon).", "UppASD, classical Heisenberg Monte Carlo temperature scan with the model's ground state and spin waves (2 spins and 42 couplings per cell, supercells of some thousands of spins): 17 s on 16 vCPUs (Intel Xeon).", "Together these used 15 vCPU-hours."]}}